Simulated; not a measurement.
{"formula": "Zn4BeS5", "space_group": "I-4m2", "property": "effective masses", "method": {"name": "r²SCAN without spin–orbit coupling or phonons, as the bare bands' conductivity masses, averaged over each edge's carriers at 300 K", "program": "The DFT code and BoltzTraP2 26.3.1", "known_error": "In our tests against HSE06 with spin–orbit coupling, r²SCAN's mean masses were 8% off for the electrons of 12 semiconductors and 13% off for the holes of nine, which were mostly too light."}, "notes": ["A carrier's mass is the harmonic mean over directions.", "The distance to the next band is the least at one k-point, among the states within 0.1 eV of the edge.", "Spin–orbit coupling splits a degenerate valence top, and can make the holes' density-of-states mass lighter.", "The remaining notes are on the crystal's structure and ground state.", "The gap in r²SCAN is typically 20 to 30% too narrow, by our tests."], "values": {"electron_mass_mₑ": 0.25, "electron_masses_by_direction_mₑ": {"in the ab plane": 0.24, "along c": 0.28}, "electron_density_of_states_mass_mₑ": 0.24, "effective_density_of_conduction_states_at_300_K_per_cm3": 3e+18, "conduction_bottom_at": "Γ", "distance_to_the_next_conduction_band_eV": 0.37, "hole_mass_mₑ": 0.72, "hole_masses_by_direction_mₑ": {"in the ab plane": 0.66, "along c": 0.89}, "hole_density_of_states_mass_mₑ": 1.5, "effective_density_of_valence_states_at_300_K_per_cm3": 4.6e+19, "valence_top_at": "Γ", "distance_to_the_next_valence_band_eV": 0.0}, "structure": {"cell": {"a": 3.726, "c": 26.626}, "sites": [["Zn", "4e", 0, 0, 0.1981], ["Zn", "4e", 0, 0, 0.4057], ["Be", "2a", 0, 0, 0], ["S", "2c", 0, 0.5, 0.25], ["S", "4f", 0, 0.5, 0.042], ["S", "4f", 0, 0.5, 0.6462]], "relaxed_in": "r²SCAN", "starting_structure": "a calculated one, made by putting other elements into a structure from the Materials Project or the Crystallography Open Database and relaxing it with the learned potential PET-OMat"}, "ground_state": {"method": "r²SCAN", "program": "dft", "energy_above_hull_meV_per_atom": 22, "magnetic_order": "none"}, "notes_on_the_results": {"notes": ["Two bands meet at the valence top."]}, "run_times": {"this_property": ["r²SCAN single point with band energies, 3 runs (10 atoms, 49 k-points): from 7 s (bands at 40 k-points) to 15 s (bands at 112 k-points) on 4 vCPUs (AMD EPYC), summing to 37 s.", "r²SCAN single point with band energies, 3 runs (10 atoms, 49 k-points): from 13 s (bands at 201 k-points) to 24 s (bands at 320 k-points) on 16 vCPUs, summing to 58 s.", "BoltzTraP2, band interpolation and Boltzmann transport (10 atoms, 6 bands, 435 irreducible k-points): 24 s on 4 vCPUs (AMD EPYC).", "Together these used 20 vCPU-minutes."]}}